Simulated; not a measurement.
{"what": "The passage of one S atom through monolayer h-BN with a 21.8° tilt boundary of pentagons and heptagons, with N–N bonds.", "series": ["Non-metal atoms through monolayer h-BN with a 21.8° tilt boundary of pentagons and heptagons, with N–N bonds (the atom changes)", "S atoms through openings in monolayer h-BN (the opening changes)"], "method": "Plane-wave PAW DFT in VASP 6.6.1, with Gaussian smearing of 0.01 eV, and a correction of the energy for the cell's dipole. Structures, and every value that names no other method, are from r²SCAN+rVV10 on Γ alone, at its own lattice constant. Structures, paths and vibrations are on quicker settings (450 eV, coarser grids and softer datasets), and the values under energies are single points at 500 eV. At each minimum and top the next lower total moment was tried too. So was the next higher, if the free guest and the empty sheet have that much, if moments were opposed, or if the gap for turning a spin was under 1.2 eV. Where a low-lying state had two or more unpaired electrons on separate atoms, one start with those opposed was tried as well. The values of HSE06+D3(BJ), rev-vdW-DF2, RPBE+D3(0) are single points at those structures, from r²SCAN+rVV10's lowest spin state and any of another total within 0.4 eV, and not their own minima or saddles. D3 is added by the library dftd3, with no three-body term. The periodic cell is neutral, with one guest, and the sheet free-standing, with no substrate or field. Spin is collinear, with no spin–orbit coupling. Energies are static, with no zero-point or thermal terms, except where they say so.", "search": "The learned potential PET-MAD-S 1.6 proposed the structures: it dropped the atom on up to ten spots of each face (or of one, where they're alike) and put it at 16 random places in the sheet, all within 2.3 Å of the defect's middle, and relaxed 14 ways through, of which 1 had its minima relaxed in DFT. The minima and tops given here were then relaxed in r²SCAN+rVV10, with every atom free and the cell fixed, by our own optimiser. A hop's images were roughly relaxed across it, each with a spring to its proposed place, and its saddle was then converged with no spring. A saddle's order was tested only in the guest's own vibrations. The atom was also dropped into the widest channel in r²SCAN+rVV10 itself, and straight over the potential's best landing if that lay within the sheet and no other drop had reached it. The path is the lowest over all those hops, which may be joined through copies by symmetry. Hops that looked far lower than the highest weren't climbed. No path was tried on which the atom stays behind in place of one of the sheet's, or carries one away, so a lower route may exist.", "lab_check": "This kind missed its only measured barrier: r²SCAN+rVV10 gives 4.2 eV for H through flat graphene, four times the 1.0 eV that one lab infers for it (Sun et al., arXiv:1912.09220), perhaps of another process. H's binding to graphene is within 3% of a value inferred from its lifetime on graphite, and Si's bond in graphene's vacancy within 4% of its imaged length. Six of seven observed sites or moments are right. The exception is H on h-BN, which is seen on B in a thin film, and here rests unbonded. Nothing is checked for the chalcogenides, or for a barrier at a defect.", "known_errors": "The search can miss a lower path or minimum. Two random cases that were searched again, harder and from another seed, gave the same within 1 meV, which is too few to say how often. The cell's size is still untested for atoms. The other functionals are at the main one's lattice constant, so part of their spread is strain. In graphene and h-BN, RPBE gains about 0.8 eV for each Å by which the sheet's bonds lengthen in all, which can be most of a low barrier, and rev-vdW-DF2 a third of that. ", "definitions": "A minimum counts if the guest has pulled none of the sheet's atoms from its place and lies within 3.1 Å of the defect's axis, or else only where no other was found. A landing is the lowest such one that an atom dropped from that side relaxed into, which can lie within the sheet, or any lower one on the paths at over 0.5 Å from the middle on that side, if the way from there has the same top. A barrier is the path's top over that landing, so it leaves out the energy to get away again afterwards. The binding energy is the free atom's and the empty sheet's, less that of the deepest minimum that counts, which needn't lie on the path. A height is over the sheet's middle plane, as that lies about the atom. ", "empty_sheet": {"cell": "B48N48", "lattice_constant_A": 2.498, "faces_are_alike": false, "widest_straight_channel_radius_to_the_nuclei_A": 1.57, "buckling_A": 2.19, "cell_moment_muB": 0, "gap_between_the_cells_levels_at_Γ_eV": {"r²SCAN+rVV10": 3.36, "HSE06+D3(BJ)": 4.17}, "about": "The cell holds two opposed boundaries, 9.7 Å apart. Its sides were relaxed beforehand in another program (our DFT code), and scaled to this lattice constant. The second boundary has the other element's like bonds, and the gap can be its."}, "free_atom_moment_muB": {"r²SCAN+rVV10": 2.0, "HSE06+D3(BJ)": 2.0, "rev-vdW-DF2": 2.0, "RPBE+D3(0)": 2.0}, "outcome": "In r²SCAN+rVV10 the top lies 1.3 eV over the free atom, so a landed atom leaves the sheet more easily than it passes, unless leaving has as high a barrier, which wasn't calculated. ", "energies": {"barrier_from_above_eV": {"r²SCAN+rVV10": 3.65, "HSE06+D3(BJ)": 3.83, "rev-vdW-DF2": 3.42, "RPBE+D3(0)": 3.26}, "barrier_from_below_eV": {"r²SCAN+rVV10": 3.65, "HSE06+D3(BJ)": 3.83, "rev-vdW-DF2": 3.42, "RPBE+D3(0)": 3.27}, "binding_energy_eV": {"r²SCAN+rVV10": 2.32, "HSE06+D3(BJ)": 2.25, "rev-vdW-DF2": 2.51, "RPBE+D3(0)": 2.41}, "top_over_the_free_atom_eV": {"r²SCAN+rVV10": 1.34, "HSE06+D3(BJ)": 1.58, "rev-vdW-DF2": 0.91, "RPBE+D3(0)": 0.86}, "deepest_minimum_over_an_adatom_on_the_perfect_sheet_eV": {"r²SCAN+rVV10": -1.57, "HSE06+D3(BJ)": -1.47, "rev-vdW-DF2": -1.54, "RPBE+D3(0)": -1.68}, "top_over_an_adatom_on_the_perfect_sheet_eV": {"r²SCAN+rVV10": 2.08, "HSE06+D3(BJ)": 2.36, "rev-vdW-DF2": 1.88, "RPBE+D3(0)": 1.58}}, "agreement": {"barrier_from_above": "The 4 functionals span 0.57 eV (16% of r²SCAN+rVV10's value), and agree on the sign.", "binding_energy": "The 4 functionals span 0.26 eV (11% of r²SCAN+rVV10's value), and agree on the sign.", "top_over_the_free_atom": "The 4 functionals span 0.72 eV (54% of r²SCAN+rVV10's value), and agree on the sign."}, "the_guest's_vibrations_per_cm": {"about": "Harmonic, and negative where imaginary. The sheet is held still, so the top's lowest, which is taken as the one along the path, can be real. Those under about 100, or 200 for H, are within the noise.", "at_the_landing_from_above": [241, 476, 522], "at_the_top": [-189, 424, 658]}, "what_zero_point_energy_would_add_to_the_barrier_eV": -0.01, "rates": {"about": "Passages a second of an atom at the upper landing, by harmonic transition-state theory with no tunnelling: the prefactor times exp(−barrier/kT). The prefactor has only the guest's own vibrations and zero-point energy, with the sheet held still and soft or imaginary modes taken as at least 50 cm⁻¹, so it's rough, by a factor of ten or more. It leaves out getting away on the far side, and the atom's leaving, pairing or etching the sheet by easier ways.", "at_25_C": {"log10_of_the_prefactor_per_s": 12.8, "log10_of_the_rate_per_s": {"r²SCAN+rVV10": -48.9, "HSE06+D3(BJ)": -51.9, "rev-vdW-DF2": -45.0, "RPBE+D3(0)": -42.3}, "spread_in_decades": 9.6}, "at_400_C": {"log10_of_the_prefactor_per_s": 12.8, "log10_of_the_rate_per_s": {"r²SCAN+rVV10": -14.5, "HSE06+D3(BJ)": -15.9, "rev-vdW-DF2": -12.8, "RPBE+D3(0)": -11.6}, "spread_in_decades": 4.3}}, "landing_from_above": {"height_A": 1.71, "nearest_neighbours_A": {"N": [1.68, 1.68]}, "moment_in_the_guest's_paw_sphere_muB": 0.0, "guest_bader_charge_e": 0.85, "largest_move_of_a_sheet_atom_A": 2.78, "sheet_bonds_opened": ["N–N from 1.43 to 2.48 Å"], "cell_moment_muB": 0, "gap_between_the_cells_levels_at_Γ_eV": {"r²SCAN+rVV10": 3.42, "HSE06+D3(BJ)": 4.25}}, "landing_from_below": {"height_A": -1.71, "nearest_neighbours_A": {"N": [1.68, 1.68]}, "moment_in_the_guest's_paw_sphere_muB": 0.0, "guest_bader_charge_e": 0.85, "largest_move_of_a_sheet_atom_A": 1.08, "sheet_bonds_opened": ["N–N from 1.43 to 2.48 Å"], "cell_moment_muB": 0, "gap_between_the_cells_levels_at_Γ_eV": {"r²SCAN+rVV10": 3.42, "HSE06+D3(BJ)": 4.25}}, "top_of_the_path": {"height_A": -0.21, "nearest_neighbours_A": {"N": [1.71, 1.8, 1.9], "B": [1.83]}, "moment_in_the_guest's_paw_sphere_muB": 0.0, "guest_bader_charge_e": 0.48, "largest_move_of_a_sheet_atom_A": 1.47, "sheet_bonds_opened": ["N–N from 1.43 to 2.49 Å", "B–N from 1.48 to 2.75 Å"], "cell_moment_muB": 0, "gap_between_the_cells_levels_at_Γ_eV": {"r²SCAN+rVV10": 2.96, "HSE06+D3(BJ)": 3.91}, "energy_of_deforming_the_sheet_alone_eV": 9.09}, "path": {"about": "From above to below, in r²SCAN+rVV10 on the quicker settings. Energies count from the landing from above, and the images' include the smearing's entropy. Images are only roughly relaxed, on springs, and can lie a few per cent over a saddle. Of two humps in a hop that mirror each other only one was climbed.", "steps": [{"minimum_eV": 0.0, "height_A": 1.71, "nearest_neighbours_A": {"N": [1.68, 1.68]}}, {"hop": "climbed", "top_eV": 3.53, "images_height_A": [1.71, 1.74, 1.71, 1.7, 1.55, 1.27, 0.96, 0.74, 0.32], "images_eV": [0.0, 0.55, 0.98, 1.04, 1.38, 2.28, 3.32, 3.53, 3.41], "images_cell_moment_muB": [0.0, 0.0, 0.0, 0.0, 0.0, 0.0, 0.0, 0.0, 0.0]}, {"minimum_eV": 3.41, "height_A": 0.32, "nearest_neighbours_A": {"N": [1.72, 1.79, 1.94], "B": [1.88]}}, {"hop": "climbed", "top_eV": 3.63, "images_height_A": [0.32, -0.21, -0.62, -0.97, -1.19, -1.47, -1.71], "images_eV": [3.41, 3.63, 3.2, 2.89, 2.51, 0.63, 0.0], "images_cell_moment_muB": [0.0, 0.0, 0.0, 0.0, 0.0, 0.0, 0.0]}, {"minimum_eV": 0.0, "height_A": -1.71, "nearest_neighbours_A": {"N": [1.68, 1.68]}}], "crosses_this_far_from_the_axis_A": 0.4}, "structures": {"about": "Cartesian positions in Å, from r²SCAN+rVV10, of the guest and then of 30 of the sheet's atoms about its way.", "cell": [[13.247, 0.0, 0.0], [0.0, 19.329, 0.0], [0.0, 0.0, 14.0]], "empty": ["N -3.32 2.40 -0.70", "B -2.83 1.11 -0.95", "B -5.09 0.00 -0.81", "N -1.46 0.72 -0.90", "N 0.97 1.36 -0.64", "B -0.44 1.68 -0.65", "B -0.01 4.13 -0.19", "N -0.94 3.06 -0.45", "B -2.35 3.40 -0.41", "N 1.41 3.85 -0.25", "B 1.87 2.52 -0.55", "B 3.79 -1.11 -0.94", "B -2.35 -3.40 -0.41", "B -4.75 2.52 -0.55", "N 3.30 2.40 -0.70", "N -0.94 -3.06 -0.45", "N 2.93 0.00 -1.08", "B 3.79 1.11 -0.95", "N 5.16 0.72 -0.90", "B -0.01 -4.13 -0.19", "N -1.46 -0.72 -0.90", "B -0.44 -1.68 -0.65", "N 0.97 -1.36 -0.64", "B 1.53 0.00 -0.81", "N 1.41 -3.85 -0.25", "B 1.87 -2.52 -0.54", "N 3.30 -2.40 -0.70", "N -3.32 -2.40 -0.70", "B -2.83 -1.11 -0.95", "N -3.70 0.00 -1.08"], "landing_from_above": ["S -1.04 0.00 2.88", "N -3.31 2.35 0.67", "B -2.83 1.21 1.36", "B -5.02 0.00 0.93", "N -1.46 1.24 1.84", "N 0.92 1.40 0.89", "B -0.46 1.88 1.02", "B 0.00 4.14 0.08", "N -0.94 3.10 0.40", "B -2.36 3.39 0.33", "N 1.40 3.85 0.22", "B 1.86 2.53 0.62", "B 3.77 -1.11 1.02", "B -2.36 -3.39 0.33", "B -4.73 2.48 0.48", "N 3.29 2.39 0.75", "N -0.94 -3.10 0.40", "N 2.90 0.00 1.19", "B 3.77 1.11 1.02", "N 5.15 0.71 0.95", "B 0.00 -4.14 0.08", "N -1.46 -1.24 1.84", "B -0.46 -1.88 1.02", "N 0.92 -1.40 0.89", "B 1.47 0.00 1.06", "N 1.40 -3.85 0.22", "B 1.86 -2.53 0.62", "N 3.29 -2.39 0.74", "N -3.31 -2.35 0.67", "B -2.83 -1.21 1.36", "N -3.64 0.00 1.41"], "landing_from_below": ["S -1.04 0.00 -2.88", "N -3.31 2.35 -0.67", "B -2.83 1.21 -1.36", "B -5.02 0.00 -0.93", "N -1.46 1.24 -1.84", "N 0.91 1.40 -0.89", "B -0.46 1.88 -1.02", "B 0.00 4.14 -0.08", "N -0.94 3.10 -0.40", "B -2.36 3.39 -0.33", "N 1.40 3.85 -0.22", "B 1.86 2.53 -0.62", "B 3.77 -1.11 -1.02", "B -2.36 -3.39 -0.33", "B -4.73 2.48 -0.48", "N 3.29 2.39 -0.75", "N -0.94 -3.10 -0.40", "N 2.90 0.00 -1.19", "B 3.77 1.11 -1.02", "N 5.15 0.71 -0.95", "B 0.00 -4.14 -0.08", "N -1.46 -1.24 -1.84", "B -0.46 -1.88 -1.02", "N 0.92 -1.40 -0.89", "B 1.47 0.00 -1.06", "N 1.40 -3.85 -0.23", "B 1.86 -2.53 -0.62", "N 3.29 -2.39 -0.75", "N -3.31 -2.35 -0.67", "B -2.83 -1.21 -1.36", "N -3.64 0.00 -1.41"], "top_of_the_path": ["S -0.10 0.34 -1.61", "N -3.36 2.54 -1.10", "B -2.79 1.27 -1.44", "B -4.96 0.02 -0.86", "N -1.44 1.35 -1.97", "N 0.72 2.03 -1.85", "B -0.60 2.51 -1.86", "B -0.07 4.53 -0.77", "N -1.10 3.72 -1.38", "B -2.48 3.70 -0.93", "N 1.34 4.15 -0.82", "B 1.77 2.82 -1.26", "B 3.77 -1.20 -1.01", "B -2.32 -3.51 -0.40", "B -4.77 2.57 -0.71", "N 3.19 2.43 -1.05", "N -0.90 -3.39 -0.63", "N 2.82 -0.13 -1.30", "B 3.64 1.07 -1.14", "N 5.05 0.70 -0.93", "B 0.05 -4.38 -0.22", "N -1.21 -1.06 -1.39", "B -0.38 -2.16 -1.12", "N 1.04 -1.92 -1.23", "B 1.46 -0.59 -1.42", "N 1.48 -4.13 -0.32", "B 1.98 -2.89 -0.79", "N 3.37 -2.55 -0.77", "N -3.21 -2.39 -0.65", "B -2.64 -1.12 -1.10", "N -3.52 0.05 -1.17"]}, "run_times": ["r²SCAN+rVV10 relaxations of the perfect sheet's unit in VASP, at eight lattice constants (2 atoms): 412 s on 8 vCPUs (AMD EPYC).", "r²SCAN+rVV10 relaxation in VASP, with any trials of other spin states, 16 runs (96 to 97 atoms): 945 to 16,611 s each on 16 vCPUs (AMD EPYC, Intel Xeon).", "a search for resting places and paths, by the learned potential PET-MAD-S 1.6 (97 atoms): 3,314 s on 8 vCPUs (AMD EPYC).", "r²SCAN+rVV10 relaxation of one image across its path, in VASP, 39 runs (97 atoms): 806 to 5,343 s each on 16 vCPUs (AMD EPYC, Intel Xeon).", "r²SCAN+rVV10 search for the lowest crossing of two spin states, in VASP, 5 runs (97 atoms): 9,864 to 18,174 s each on 16 vCPUs (AMD EPYC, Intel Xeon).", "r²SCAN+rVV10 search for a saddle in VASP, which didn't settle, 2 runs (97 atoms): 7,042 to 15,869 s each on 16 vCPUs (AMD EPYC, Intel Xeon).", "r²SCAN+rVV10 search for a saddle in VASP, with the guest's vibrations and any trials of other spin states there, 2 runs (97 atoms): 1,145 to 4,135 s each on 16 vCPUs (AMD EPYC).", "single points in VASP, with any trials of other spin states, by r²SCAN+rVV10, rev-vdW-DF2, RPBE+D3(0), 4 runs (96 to 97 atoms): 620 to 5,713 s each on 16 vCPUs (AMD EPYC, Intel Xeon).", "single points in VASP, with any trials of other spin states, by r²SCAN+rVV10, HSE06+D3(BJ), 4 runs (96 to 97 atoms): 684 to 2,510 s each on 32 vCPUs (AMD EPYC, Intel Xeon).", "single points in VASP, with any trials of other spin states, by r²SCAN+rVV10 (96 atoms): 5,166 s on 16 vCPUs (AMD EPYC).", "the guest's vibrations by finite differences, in r²SCAN+rVV10, in VASP (97 atoms): 646 s on 16 vCPUs (Intel Xeon).", "single points in VASP, with any trials of other spin states, by r²SCAN+rVV10, rev-vdW-DF2, RPBE+D3(0) (1 atoms): 539 s on 8 vCPUs (AMD EPYC).", "single points in VASP, with any trials of other spin states, by r²SCAN+rVV10, HSE06+D3(BJ) (1 atoms): 378 s on 8 vCPUs (AMD EPYC).", "single points in VASP, with any trials of other spin states, by r²SCAN+rVV10 (1 atoms): 139 s on 8 vCPUs (AMD EPYC)."]}